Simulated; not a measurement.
{"formula": "Rb2BaMo2O8", "space_group": "R-3m", "property": "electric field gradients and quadrupole couplings", "method": {"name": "r²SCAN", "program": "dft", "known_error": "In our tests on 74 crystals, 83 quadrupole couplings of various elements lay typically 10% from the measured ones, and within 25% four times in five, though small ones can be far off."}, "notes": ["The gradients are for atoms at rest. Vzz is the tensor's principal value of largest size. A coupling is the size of eQVzz/h, for the isotope's tabulated quadrupole moment Q (Stone, IAEA, INDC(NDS)-0833, 2021). A site's number counts its element's sites in the structure's order.", "The remaining notes are on the crystal's structure and ground state.", "In a wide-gap oxide of Ti, V, Nb, Ta, Mo or W, the gap in r²SCAN is typically 0 to 15% below the measured edge of absorption, by our tests."], "values": {"sites": {"Rb": {"Vzz_1e21_V_per_m2": -5.81, "asymmetry": 0.0, "Vzz_axis": "along c (towards a neighbouring O)", "isotope": "87Rb", "quadrupole_coupling_size_MHz": 18.8, "highest_NQR_line_MHz": 9.38}, "Ba": {"Vzz_1e21_V_per_m2": -20.0, "asymmetry": 0.0, "isotope": "137Ba", "quadrupole_coupling_size_MHz": 114, "highest_NQR_line_MHz": 57.2}, "Mo": {"Vzz_1e21_V_per_m2": 2.45, "asymmetry": 0.0, "isotope": "95Mo", "quadrupole_coupling_size_MHz": 1.3, "highest_NQR_line_MHz": 0.39}, "O1": {"Vzz_1e21_V_per_m2": 0.33, "asymmetry": 0.0, "isotope": "17O", "quadrupole_coupling_size_MHz": 0.205, "highest_NQR_line_MHz": 0.062}, "O2": {"Vzz_1e21_V_per_m2": 1.24, "asymmetry": 0.14, "isotope": "17O", "quadrupole_coupling_size_MHz": 0.765, "highest_NQR_line_MHz": 0.229}}}, "structure": {"cell": {"a": 6.072, "c": 22.213}, "sites": [["Rb", "6c", 0, 0, 0.1965], ["Ba", "3a", 0, 0, 0], ["Mo", "6c", 0, 0, 0.4013], ["O", "6c", 0, 0, 0.3221], ["O", "18h", 0.1597, 0.8403, 0.5733]], "relaxed_in": "r²SCAN", "starting_structure": "a calculated one from the Materials Cloud three-dimensional crystals database, as copied in the data set Massive Atomic Diversity"}, "ground_state": {"method": "r²SCAN", "program": "dft", "energy_above_hull_meV_per_atom": 0, "magnetic_order": "none"}, "run_times": {"this_property": ["r²SCAN single point with electric field gradients (13 atoms, 196 k-points): 8 s on 4 vCPUs (AMD EPYC)."]}}